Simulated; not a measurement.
{"formula": "Ba4CeMn3O12", "space_group": "R-3m", "property": "effective masses", "method": {"name": "r²SCAN+U without spin–orbit coupling or phonons, as the bare bands' conductivity masses, averaged over each edge's carriers at 300 K", "program": "The DFT code and BoltzTraP2 26.3.1", "known_error": "We have no test on magnets or on bands as narrow as its electrons', whose masses depend strongly on the functional and the U, and whose real carriers often hop as small polarons."}, "notes": ["A carrier's mass is the harmonic mean over directions.", "The distance to the next band is the least at one k-point, among the states within 0.1 eV of the edge.", "The masses are averaged over magnetic domains.", "The moments are held in their order, which a real crystal may have lost at 300 K. Another order, even of nearly the same energy, can halve or double a heavy mass.", "Values are capped at 50 mₑ. A heavier mass is only rough, and the interpolation's noise can make it far too light.", "These masses can depend strongly on the U, and with the same U two codes differed by a quarter in one of our tests. Real carriers in such a crystal may hop as small polarons, which are left out.", "The remaining notes are on the crystal's structure and ground state.", "In our tests on oxides, the gap in r²SCAN with a U missed measured ones by 0.5 eV on average, and was about as often too wide as too narrow.", "r²SCAN+U can choose the wrong magnetic order, or give one to a crystal that really has none."], "caution": "Some of these results are doubtful; see the notes after them.", "structure": {"cell": {"a": 5.815, "c": 28.768}, "sites": [["Ba", "6c", 0, 0, 0.1311], ["Ba", "6c", 0, 0, 0.2816], ["Ce", "3a", 0, 0, 0], ["Mn", "3b", 0, 0, 0.5], ["Mn", "6c", 0, 0, 0.4133], ["O", "18h", 0.1463, 0.8537, 0.4581], ["O", "18h", 0.1558, 0.8442, 0.6218]], "relaxed_in": "r²SCAN+U (U = 1 eV on Ce and 1.7 eV on Mn)", "starting_structure": "a measured one from the Crystallography Open Database"}, "values": {"electron_mass_mₑ": "over 50", "electron_masses_by_direction_mₑ": {"in the ab plane": "over 50", "along c": "over 50"}, "electron_density_of_states_mass_mₑ": 40, "effective_density_of_conduction_states_at_300_K_per_cm3": 6.4e+21, "distance_to_the_next_conduction_band_of_its_spin_eV": 0.0, "hole_mass_mₑ": 2.6, "hole_masses_by_direction_mₑ": {"in the ab plane": 2.2, "along c": 4.0}, "hole_density_of_states_mass_mₑ": 2.3, "effective_density_of_valence_states_at_300_K_per_cm3": 8.6e+19, "distance_to_the_next_valence_band_of_its_spin_eV": 0.06}, "ground_state": {"method": "r²SCAN+U", "program": "dft", "energy_above_hull_meV_per_atom": 0, "magnetic_order": "antiferromagnetic"}, "notes_on_the_results": {"notes": ["Electrons: 1100 mₑ in the ab plane and 1600 along c, with a harmonic mean of 1200. Their density-of-states mass, with all bands and valleys, is 40.3 mₑ. At the edge's own wavevector, the next band of its spin lies 0.01 eV higher. Among the states within 0.1 eV of the edge, that vertical distance falls to zero.", "The conduction band may be cerium's 4f, which r²SCAN misplaces.", "The magnetic cell is twice as large as the crystal's primitive cell. That folds the bands, so the next band can be the same one, brought from another wavevector.", "A check of the slopes at some points suggests that the interpolation makes the electrons about 8% too heavy."]}, "run_times": {"this_property": ["r²SCAN+U single point with band energies, 7 runs (40 atoms, 100 k-points, spin-polarised): from 2.1 min (bands at 38 k-points) to 9.3 min (bands at 122 k-points) on 16 vCPUs (AMD EPYC), summing to 29 min.", "BoltzTraP2, band interpolation and Boltzmann transport (40 atoms, 52 bands, 165 irreducible k-points): 16 s on 4 vCPUs (AMD EPYC).", "Together these used 7.7 vCPU-hours."]}}